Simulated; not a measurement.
{"formula": "Ca6Zn16N", "space_group": "Im-3m", "property": "barrier to an atom's migration", "of": {"atom": "Zn", "mechanism": "vacancy", "path": "the easiest"}, "method": {"name": "r²SCAN in a supercell, on paths from nudged elastic bands in the learned potential PET-MAD", "program": "The DFT code, with UPET 0.3.1 and ASE 3.30 for the paths", "known_error": "For vacancies in eight pure metals in our tests, plain r²SCAN missed measured barriers by 0.12 eV on average."}, "notes": ["The barrier is the least energy, above the lowest form of one isolated vacancy, at which the hops that were found join into an endless path. The energy to make the vacancy, its binding to other defects, and zero-point motion are left out.", "The supercell has 46 atoms and repeats every 9.4 Å, with the crystal's lattice held. The vacancy is neutral, since the crystal is a metal.", "The potential's own figures and the size corrections come from structures that the learned potential PET-MAD relaxed and DFT didn't. The potential was trained on r²SCAN.", "Each energy has its own size correction, for the strain between the defect and its periodic copies, which the potential finds in a cell of 184 atoms.", "An element's sites are numbered in the order in which the structure lists them.", "The search follows a limited number of forms and hops, and can miss a lower path.", "Fixed settings of the search for hops, unless a run says otherwise: BFGS relaxes the defect's forms to 0.015 eV/Å or for 150 steps, whichever comes first. Each hop is first relaxed halfway along, in up to 5 of the roomiest ways past the atoms in between. Only hops that may bear on a barrier, and a few more, get a band, by one of those ways. Another way gets one only if its middle lies below that band's top, so a lower way can be missed. A band starts with 5 to 9 images between its ends, and has springs of 1 eV/Å² and the improved tangent. FIRE moves it to 0.3 eV/Å or for 25 steps, and then, with its top image climbing and looser limits for the others, to 0.04 eV/Å or for 80 steps. A band that passes a resting place is split there. A top image that hasn't settled is then moved on its own, by BFGS. A hop is given up if its ends relax to other places, if over 0.12 eV/Å is left on its top image, or if an atom jumps over 2.2 Å between images. In a larger cell BFGS relaxes each form and saddle to 0.01 eV/Å or for 110 steps, with a saddle kept from moving along its unstable mode, or along its band if none is found. It counts as lost there if its fastest atom's distance to one of its 4 nearest neighbours changes by over 0.3 Å. Any band still running 120 minutes into the search is stopped, and so is any relaxation at 180 minutes.", "Fixed settings of the denser bands in PET-MAD: up to 12 hops that still have no saddle, and may decide the easiest path or the barrier that was asked for, get such bands from two starts, and keep the lower. Those have 7 to 35 images between their ends, whatever number the run has set, and springs of 5 eV/Å². FIRE moves them whole for up to 250 steps, and only then do their top images climb, by BFGS. They are given up 220 minutes into the search, and in this potential the search's other two limits on time are 180 minutes longer than usual.", "Fixed settings of DFT's correction of a hop: it takes up to 10 quasi-Newton steps, which start from the potential's force constants and move no atom over 0.2 Å. They end once the next is predicted to change the energy by under 0.02 eV, or 0.06 after the last that is allowed, and that change is added. A saddle whose first forces reach 0.15 eV/Å (rms) is also tested by a step off it, if any step is left."], "caution": "Some of these results are doubtful; see the notes after them.", "structure": {"cell": {"a": 9.352}, "sites": [["Ca", "12e", 0.2561, 0, 0], ["Zn", "8c", 0.25, 0.25, 0.25], ["Zn", "24h", 0, 0.3377, 0.3377], ["N", "2a", 0, 0, 0]], "relaxed_in": "r²SCAN", "starting_structure": "a guess, made by putting other elements into another crystal's structure, and relaxing or resizing it with learned potentials"}, "values": {"barrier_eV": 0.32, "path_crosses_the_crystal": "in all three directions", "hops_calculated_in_DFT": [{"between": "Zn2 and Zn2", "length_Å": 2.7, "direction": "along ⟨111⟩", "saddle_above_the_lowest_form_eV": 0.32}], "neighbours_of_the_moving_atom": {"at_the_limiting_saddle": "3 Zn at 2.47 to 2.53 Å and 2 Ca at 2.98 Å", "nearest_other_atom_there": "Zn at 3.42 Å", "nearest_Zn_there_had_they_not_moved": "2.34 to 2.46 Å", "nearest_Zn_when_it_is_on_its_lattice_site": "8 at 2.61 to 3.04 Å"}, "size_correction_in_the_barrier_eV": -0.02, "by_the_learned_potential_alone": {"barrier_eV": 0.36, "energies_along_the_limiting_hop_without_size_correction_eV": [0.0, 0.11, 0.3, 0.38, 0.29, 0.11, 0.01], "limiting_hop_bows_by_Å": 0.2}}, "ground_state": {"method": "r²SCAN", "program": "dft", "energy_above_hull_meV_per_atom": 11, "magnetic_order": "none"}, "notes_on_the_results": {"notes": ["As the potential relaxes it, without DFT, the vacancy is lowest at Zn2. It is 0.40 eV higher at Zn1.", "For the vacancy, DFT's energy is that of a structure which the potential relaxed and DFT didn't, since DFT's forces on it were already small. Only hops between Zn's own sites were tried, though in an alloy a path through another element's may be lower.", "On the potential's vacancy and saddle, r²SCAN found forces of 0.05 eV/Å (rms). Relaxing the saddle in r²SCAN moved atoms by up to 0.09 Å. That took 1 step for the saddle.", "Of 3 candidate hops, the potential has a finished band for 1. Those with no finished band include one from Zn2 to Zn1, of 2.61 Å, whose roughly relaxed middle lies at 0.88 eV.", "In the supercell the potential has 0.38 eV for the saddle that limits its own easiest path, and on the same structures, with no atom moved, a second potential, PET-OMat, has 0.36 eV."]}, "run_times": {"this_property": ["The learned potential PET-MAD, relaxations and nudged elastic bands for a vacancy's hops, then single points of the smaller cell in PET-OMat (45 atoms, at least 1 path, minima and saddles relaxed again with 183 atoms): 83 s on 16 vCPUs (AMD EPYC).", "The learned potential PET-MAD, finite-difference Hessian to precondition DFT's steps, 2 runs (45 atoms): 43 to 45 s each on 4 vCPUs (AMD EPYC).", "r²SCAN single point, 3 runs (45 atoms, 5×5×5 k-mesh): 57 s to 3.1 min each on 16 vCPUs (AMD EPYC), summing to 5.7 min.", "Together these used 2.0 vCPU-hours."]}}